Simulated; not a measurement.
{"formula": "Y3Sc3CoIn2", "space_group": "P-62m", "property": "Bader charges", "method": {"name": "r²SCAN, with Bader's analysis of the density", "program": "our DFT code", "known_error": "In our tests on over 100 crystals, our DFT code's and VASP's mean charges of an element differed by 0.01 e in the median, and by about 0.3 e at most, in perchlorates, where our DFT code's match a calculation with all the electrons."}, "notes": ["A Bader charge is not an oxidation state: in a salt it's usually smaller, and in an alloy it also counts how the atoms share the space.", "Our own script averages the atoms' charges, and gives any maximum of the density on a bond between two like atoms of a non-metal or metalloid to those atoms.", "Electrons between the atoms, as in an electride, count as an atom's unless the density has a maximum there.", "The remaining notes are on the crystal's structure and ground state.", "r²SCAN puts the magnetic metals Cr, Fe and Co too low in energy beside many of their compounds, so one that has been made can seem unstable, most of all where that element is among its competing phases.", "r²SCAN can give a metal moments that are too large, or that the real one lacks, and can choose the wrong order."], "structure": {"cell": {"a": 8.333, "c": 3.735}, "sites": [["Y", "3f", 0.3936, 0, 0], ["Sc", "3g", 0.7728, 0, 0.5], ["Co", "1a", 0, 0, 0], ["In", "2d", "1/3", "2/3", 0.5]], "relaxed_in": "r²SCAN", "starting_structure": "a calculated one from the Alexandria database"}, "values": {"mean_charges_e": {"Y": 1.37, "Sc": 1.21, "Co": -3.25, "In": -2.25}, "mean_basin_volumes_Å3": {"Y": 19.3, "Sc": 15.5, "Co": 36.6, "In": 41.9}}, "ground_state": {"method": "r²SCAN", "program": "our DFT code", "energy_above_hull_meV_per_atom": 32, "magnetic_order": "ferromagnetic"}, "run_times": {"this_property": ["Our DFT code, r²SCAN single point with Bader charges (9 atoms, 468 k-points, spin-polarised): 12 min on 4 vCPUs (AMD EPYC)."]}}